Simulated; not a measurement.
{"formula": "Ba6Pd2I3Cl", "space_group": "C2/m", "property": "magnetic ground state among collinear orders", "method": {"name": "r²SCAN+rVV10", "program": "dft", "known_error": "On oxides and halides that come out as metals without a U in our tests, it told rightly whether a magnet has a net moment or is an antiferromagnet in 25 of 44, and gave moments to 32 of 38 that have no magnetic order. Its competing phases and elements may have used any of our builds. Put on one zero, their energies agreed within 0.13 meV per atom in nine of ten, but about one magnetic run in fifty ended in another state."}, "notes": ["The moments are spins alone, and a site's is that within a sphere whose radius is about 0.4 of its atom's shortest bond.", "A label such as Ba1 counts that element's sites, in the structure's order.", "The values leave out spin–orbit coupling.", "Without a U, r²SCAN+rVV10 can turn an insulating oxide or halide with moments into a metal."], "caution": "Some of these results are doubtful; see the notes after them.", "values": {"magnetic_order": "antiferromagnetic", "kind_of_order_is_decided_in_this_method": false, "net_moment_μB_per_formula_unit": 0.0, "site_moments_μB": {"Ba1": [0.06, -0.06], "Ba2": [0.06, -0.06], "Cl": [0.03, -0.03]}, "list_of_orders": [{"order": "the ground state's order (spins opposed in all of the Ba2–Ba2 pairs at 5.61 Å, all of the Ba1–Ba2 pairs at 5.69 Å, all of the Ba1–Ba1 pairs at 5.80 Å, all at 7.17 Å, all of the Ba1–Ba2 pairs at 7.28 Å and all of the Ba2–Ba2 pairs at 7.37 Å)", "energy_meV_per_magnetic_atom": -2.7}, {"order": "parallel spins", "energy_meV_per_magnetic_atom": 0}, {"order": "spins opposed in all of the Ba1–Ba1 pairs at 5.80 Å and all at 7.17 Å", "energy_meV_per_magnetic_atom": 0.1}]}, "structure": {"cell": {"a": 8.001, "b": 13.827, "c": 8.922, "beta": 107.32}, "sites": [["Ba", "4i", 0.2219, 0, 0.2059], ["Ba", "8j", 0.2419, 0.3267, 0.2076], ["Pd", "4g", 0, 0.1673, 0], ["I", "2c", 0, 0, 0.5], ["I", "4h", 0, 0.3379, 0.5], ["Cl", "2b", 0, 0.5, 0]], "relaxed_in": "r²SCAN+rVV10", "starting_structure": "a calculated one from the Alexandria database"}, "ground_state": {"method": "r²SCAN+rVV10", "program": "dft", "energy_above_hull_meV_per_atom": 19}, "notes_on_the_results": {"notes": ["By their coarse meshes of k-points, the list's energies can be several meV off.", "The magnetic order is undecided, since the lowest states are too close to rank with confidence. One of them has a net moment of 1.9 μB per formula unit, and the values are for another. Spins are parallel out to 4.80 Å, and opposed in all of the Ba2–Ba2 pairs at 5.60 Å and in all of the Ba1–Ba2 pairs at 5.68 Å. Each spin is spread over several atoms or lies between them. The spin density's absolute value adds up to 1.99 μB per formula unit, and the moments within atomic spheres, without their signs, to 0.39. The state that counts as parallel spins has a net moment of 1.94 μB per formula unit. DFT often gives a metal weak moments that the real one lacks, so this one's may not be real.", "This is the lowest state found from 18 collinear starts. The list's distances and energies, per Ba, are from rougher runs with fewer k-points, on the structure relaxed from parallel spins. With the two compared states relaxed and with the full k-points, this state lies 1.1 meV per Ba below parallel spins. Most of the moment lies outside the spheres of the atoms that count as magnetic, so these energies aren't couplings between those atoms' spins. The list leaves out the starts that lost their opposed spins, or that were compared only on other k-points, and some higher states. On the structure relaxed from parallel spins, this order lies 1.1 meV per Ba below them with the full k-points, and 1.5 below them with a finer mesh."]}}